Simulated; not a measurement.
{"formula": "Cs2Li2NpS4", "space_group": "C2/m", "property": "effective masses", "method": {"name": "r²SCAN+rVV10 without spin–orbit coupling or phonons, as the bare bands' conductivity masses, averaged over each edge's carriers at 300 K", "program": "The DFT code and BoltzTraP2 26.3.1"}, "notes": ["A carrier's mass is the harmonic mean over directions.", "The distance to the next band is the least at one k-point, among the states within 0.1 eV of the edge.", "The masses are averaged over magnetic domains.", "The moments are held in their order, which a real crystal may have lost at 300 K. Another order, even of nearly the same energy, can halve or double a heavy mass.", "Values are capped at 50 mₑ. A heavier mass is only rough, and the interpolation's noise can make it far too light.", "In reality an actinide's 5f bands are much changed by spin–orbit coupling and by correlation, which are left out, so the figures for any edge that is made of them are only a rough guide.", "The remaining notes are on the crystal's structure and ground state.", "A partly filled 5f shell has several states in r²SCAN, and a calculation can end in one that is up to 0.1 eV per atom above the lowest, with another gap and another ranking of the magnetic orders.", "The ground state's moments on neptunium are the spins alone, without the orbital moments that spin–orbit coupling brings. The real moments on neptunium, and their order, may be quite different, or they may vanish.", "r²SCAN puts the filled 5f levels of neptunium too high and the empty ones too low, so the real gap may be much wider than r²SCAN's.", "With spin–orbit coupling a gap in r²SCAN+rVV10 is usually too narrow, so it needn't be nearer the real one than the gap without.", "r²SCAN+rVV10 can choose the wrong magnetic order, or give one to a crystal that really has none."], "caution": "Some of these results are doubtful; see the notes after them.", "structure": {"cell": {"a": 14.979, "b": 4.136, "c": 7.902, "beta": 108.66}, "sites": [["Cs", "4i", 0.1403, 0, 0.5621], ["Li", "4i", 0.3191, 0, 0.0151], ["Np", "2a", 0, 0, 0], ["S", "4i", 0.1885, 0, 0.1453], ["S", "4i", 0.4817, 0, 0.2159]], "relaxed_in": "r²SCAN+rVV10", "starting_structure": "a calculated one from the Alexandria database"}, "values": {"electron_mass_mₑ": 8.3, "electron_masses_by_direction_mₑ": {"along b": 3.0, "at 4° from the normal to the bc plane": "over 50", "at 4° from c": "over 50"}, "electron_density_of_states_mass_mₑ": 10, "effective_density_of_conduction_states_at_300_K_per_cm3": 7.9e+20, "distance_to_the_next_conduction_band_of_its_spin_eV": 0.01, "hole_mass_mₑ": 5.2, "hole_masses_by_direction_mₑ": {"along b": 2.6, "at 6° from a": 6.7, "at 6° from the normal to the ab plane": 26}, "hole_density_of_states_mass_mₑ": 5.6, "effective_density_of_valence_states_at_300_K_per_cm3": 3.3e+20, "distance_to_the_next_valence_band_of_its_spin_eV": 0.04}, "ground_state": {"method": "r²SCAN+rVV10", "program": "dft", "energy_above_hull_meV_per_atom": 0, "magnetic_order": "antiferromagnetic"}, "notes_on_the_results": {"notes": ["Electrons: 3.02 mₑ along b, 50 at 4° from the normal to the bc plane and 81 at 4° from c, with a harmonic mean of 8.26. Their density-of-states mass, with all bands and valleys, is 10.0 mₑ. At the edge's own wavevector, the next band of its spin lies 0.16 eV higher. Among the states within 0.1 eV of the edge, that vertical distance falls to about 0.01 eV.", "The gap of these bands, 1.41 eV, is well under HSE06's, 2.70, so their edges may be other states than the real ones, or have other shapes.", "The magnetic cell is twice as large as the crystal's primitive cell. That folds the bands, so the next band can be the same one, brought from another wavevector."], "on_the_method": {"known_error": "We have no test on magnets or on bands as narrow as its electrons' and holes', whose masses depend strongly on the functional, and whose real carriers often hop as small polarons."}}, "run_times": {"this_property": ["r²SCAN+rVV10 single point with band energies, 5 runs (18 atoms, 100 k-points, spin-polarised): from 2.5 min (bands at 76 k-points) to 4.7 min (bands at 298 k-points) on 16 vCPUs (AMD EPYC), summing to 20 min.", "BoltzTraP2, band interpolation and Boltzmann transport (18 atoms, 16 bands, 334 irreducible k-points): 6 s on 4 vCPUs (AMD EPYC).", "Together these used 5.5 vCPU-hours."]}}